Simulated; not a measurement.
{"formula": "NiAl", "space_group": "Pm-3m", "property": "orbital make-up of the electronic states", "method": {"name": "r²SCAN, with Löwdin's projections of the states", "program": "our DFT code", "known_error": "In our tests on 61 crystals, our DFT code and VASP agreed within 0.05 eV on a centre and 1 point on a share nine times in ten, but another choice of orbitals often changes a share by 10 to 60% of itself, and typically moves a centre by 0.1 eV, or by 0.3 for an early metal's d and 0.7 for a metal's p."}, "notes": ["Our DFT code projects the states on free atoms' orbitals, made orthogonal by Löwdin's method, and our own script averages over energy, so counts and shares are approximate.", "A shell's centre is the mean energy of the middle 80% of its filled states, over all its element's atoms, and its marks are the means around their 10% and 90% points. Its count includes its share of the bonds, so a formally empty shell has one too.", "Energies are from the Fermi level, and states are counted down to −12 eV, or −17 for Al 3p. A shell may have gaps between its marks, so its centre is a mean and needn't be a level. Weight in a distant band can pull a mark far out, and the centre too.", "Densities of states are of both spins, and are converged to about 5%, except beside narrow peaks and in dips. Those at the Fermi level are averaged over about 0.1 eV, so beside a steep edge they take in its tail.", "The rest of the states lies in shells that aren't named, such as most elements' outer s, or in no orbital, as between the atoms. Most metals' empty p shells aren't projected on, so their neighbours' counts and shares take in part of that weight."], "caution": "The crystal's structure or ground state is in some doubt; see the notes after the results.", "structure": {"cell": {"a": 2.863}, "sites": [["Ni", "1a", 0, 0, 0], ["Al", "1b", 0.5, 0.5, 0.5]], "relaxed_in": "r²SCAN", "starting_structure": "a measured one from the Crystallography Open Database"}, "values": {"filled_shells": {"Ni 3d": {"electrons_per_atom": 9.0, "centre_eV": -2.41, "lower_mark_eV": -4.1, "upper_mark_eV": -1.1}, "Al 3p": {"electrons_per_atom": 2.4, "centre_eV": -4.59, "lower_mark_eV": -8.5, "upper_mark_eV": -1.3}}, "states_at_the_fermi_level_per_eV_per_atom": 0.39, "mean_states_per_eV_per_atom_in_ranges_from_the_fermi_level": {"−1.5 to 0 eV": 0.48, "−0.3 to 0 eV": 0.47, "0 to 0.3 eV": 0.36, "0 to 1.5 eV": 0.25}, "shares_at_the_fermi_level_percent": {"Ni 3d": 57, "Al 3p": 30, "the rest": 13}, "states_at_the_fermi_level_per_eV_per_atom_of_its_element": {"Ni 3d": 0.45, "Al 3p": 0.24}}, "ground_state": {"method": "r²SCAN", "program": "our DFT code", "energy_above_hull_meV_per_atom": 0, "magnetic_order": "none"}, "notes_on_the_results": {"notes": ["Within 1.5 eV of the Fermi level the density of states, per eV and atom and averaged over about 0.1 eV, is highest (1.02) at −0.60 eV. It stays above half of that from −0.78 to −0.23 eV. Within 1.5 eV of the Fermi level it is lowest (0.14) at the upper end of that range.", "The remaining notes are on the crystal's structure and ground state.", "Learned potentials relaxed some other structures of this formula and put them higher, and DFT didn't calculate them, so one may still be lower."]}, "run_times": {"this_property": ["Our DFT code, r²SCAN single point with density of states (2 atoms, 12×12×12 k-mesh, 23×23×23 k-mesh for the density of states): 4 s on 4 vCPUs (AMD EPYC)."]}}